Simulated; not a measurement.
{"material": "amorphous SiO₂/largely crystalline HfO₂ with an oxide layer of 50% La and 50% Mo", "family": "dipole layers between amorphous silica and largely crystalline hafnia", "design": {"dopant": "La", "codopant": "Mo", "share": 50}, "added_cations_1e14_per_cm2": {"La": 3.63, "Mo": 3.63}, "method": "Learned potentials made this structure. NEP89 quenched the two films, and PET-MAD relaxed them, and then, with every mass set to 25 u, melted the middle of the stack at 5000 K, held it at 3200 K for 4.5 ps, cooled it to 1400 K in 9 ps and then to 100 K, and relaxed it. r²SCAN at 500 eV (PAW, Γ point, dipole correction) then relaxed it for up to 12 steps, towards 0.12 eV/Å. Atoms tagged 0 stayed where the potentials put them, and those tagged 2 moved as one body. The undoped stacks' and crystalline oxides' values were calculated beforehand in the DFT code, with the same PAW files. A threshold shift is the vacuum step of a blank, which is the same stack with a layer of HfO₂, less this stack's.", "check_against_measurements": "This method missed its check: for six elements, differences between mean shifts were 0.32 V off, where 0.25 was allowed and predicting no change gives 0.44. That supports a large change's direction, and not its size. The other quantities are unchecked. No measured shift was compared for Mo.", "limits": "There is no silicon channel, gate metal or fixed charge, and the layer was put at the interface by hand. The potentials have no explicit long-range electrostatics. PET-MAD's energies favour large dipoles more than r²SCAN's do, so it probably exaggerates differences between layers. The slab's free faces can set its gap. The melt's height is fixed by an assumed volume for each oxide, which the added thickness mostly repeats.", "note": "This is one small glass. Its step scatters from glass to glass by 0.6 to 1.2 V, depending on the layer, so only the mean of many is a prediction. A state's shares are as the DFT code divides it among the atoms, and another division would give other shares.", "zero_of_the_shifts": "The blank only adds HfO₂ to HfO₂, which should shift nothing, yet its vacuum step lies 0.26 ± 0.05 V from that of the stack with no layer, for an unknown cause. So the zero of these shifts is unsure by about that much, and those from the blank were mostly more negative than the measured ones.", "threshold_shift_of_all_cells_V": {"mean": -0.446, "standard_error": 0.066, "cells": 127, "mean_from_the_stack_with_no_layer": -0.179}, "r2SCAN": {"vacuum_step_hafnia_less_silica_eV": -1.103, "slab_gap_eV": 2.878, "highest_filled_state_shares": {"Si": 0.0, "O": 0.95, "Hf": 0.05, "Mo": 0.0, "La": 0.0}, "lowest_empty_state_shares": {"Si": 0.0, "O": 0.39, "Hf": 0.03, "Mo": 0.56, "La": 0.01}, "threshold_shift_V": -0.729, "largest_force_left_eV_per_angstrom": 0.08, "dopants": {"La": {"effective_coordination_number": 5.42, "oxygen_bond_angstrom": 2.404, "share_of_its_oxygens_on_Si": 0.26, "share_of_its_oxygens_on_Hf": 0.43}, "Mo": {"effective_coordination_number": 4.09, "oxygen_bond_angstrom": 1.795, "share_of_its_oxygens_on_Si": 0.06, "share_of_its_oxygens_on_Hf": 0.35}}, "Si_O_Si_bridges": 45, "oxygens_on_one_Si": 6, "O_O_bonds": 0}, "structure_from_the_learned_potentials": {"cell_angstrom": [10.5, 10.5, 30.0], "elements": "Si O O O O Si O Si O O O O O O O O Si O O O O Si Si O Si Si Si Si O O O O O O O O O Si O O O Si Si O O O Si O Si Si Si Si O O Si O O O O O O O Si Si O O Si Si O Si O O Hf O O O Hf O O Hf O Hf Hf Hf O O O Hf Hf Hf O O O O O O O O O O O Hf O Hf Hf O O O Hf Hf O Hf O Hf O O O O O Hf Hf O O O O O Hf O O O O Hf Hf O Hf O O O O O O O Hf Hf Mo O O Mo O O O O La O Mo La O La O O Mo O O O O O O La O O", "tags": "11111001100110100000000001110111011111111100100110011011011010110000000121211111112121121212121212212222112111111121222221222111221221112222122211111111111111111111111111", "positions_angstrom": [[9.688, 8.669, 11.32], [7.168, 4.541, 12.037], [9.703, 0.616, 14.441], [0.408, 8.055, 10.43], [4.109, 0.146, 10.253], [8.188, 0.898, 6.706], [1.486, 5.811, 5.058], [2.707, 0.272, 11.047], [0.727, 6.226, 12.089], [5.612, 6.841, 7.054], [10.018, 4.666, 8.317], [8.32, 3.156, 10.073], [9.35, 5.15, 13.356], [2.063, 1.444, 7.677], [8.732, 9.359, 10.254], [3.98, 1.221, 5.729], [5.26, 0.381, 6.3], [0.76, 6.857, 7.373], [5.217, 0.581, 7.9], [10.128, 4.132, 5.81], [8.543, 2.496, 7.033], [6.962, 6.324, 7.852], [1.515, 7.2, 5.967], [6.756, 0.891, 5.894], [4.861, 9.972, 9.008], [1.476, 6.882, 10.762], [9.737, 2.388, 10.417], [9.698, 1.766, 13.25], [9.312, 0.175, 5.732], [2.521, 1.764, 11.611], [9.124, 5.482, 10.646], [2.941, 7.385, 11.105], [3.102, 7.544, 6.18], [10.21, 9.486, 12.614], [2.428, 4.215, 12.65], [7.54, 10.233, 17.432], [6.244, 9.396, 9.619], [1.59, 2.986, 12.126], [1.577, 10.486, 9.92], [10.249, 1.607, 9.097], [6.825, 5.409, 9.314], [7.959, 4.245, 13.478], [1.259, 4.335, 5.771], [4.125, 8.691, 8.315], [1.586, 5.774, 9.617], [7.865, 5.227, 6.987], [2.407, 1.551, 6.047], [8.878, 7.486, 12.115], [9.606, 6.063, 12.052], [0.943, 5.465, 8.194], [9.067, 4.085, 7.066], [7.716, 9.183, 9.016], [8.418, 2.702, 13.54], [0.387, 9.993, 7.596], [9.351, 9.526, 14.021], [4.194, 6.3, 17.042], [1.448, 0.438, 5.351], [9.493, 1.36, 11.676], [7.389, 4.608, 14.936], [7.754, 7.709, 8.285], [0.469, 3.326, 10.951], [8.077, 10.421, 8.052], [7.746, 4.65, 10.459], [3.346, 8.206, 12.47], [0.643, 8.482, 5.414], [5.111, 9.277, 5.975], [0.287, 9.986, 5.973], [4.492, 8.036, 6.858], [2.027, 2.975, 5.313], [0.948, 0.635, 8.598], [1.867, 4.512, 7.274], [0.641, 2.486, 13.397], [8.416, 9.742, 23.404], [8.703, 4.543, 19.132], [4.535, 9.735, 24.89], [3.406, 4.476, 19.367], [10.136, 0.964, 20.797], [3.908, 1.364, 14.475], [0.747, 1.39, 19.04], [7.398, 6.178, 19.606], [6.138, 1.063, 19.102], [8.365, 4.437, 16.711], [0.581, 0.981, 24.501], [7.478, 9.794, 19.524], [7.301, 0.993, 23.121], [2.724, 3.745, 15.616], [2.016, 1.174, 16.661], [5.832, 0.988, 24.515], [2.128, 6.14, 19.628], [3.173, 6.226, 23.41], [4.866, 10.291, 16.736], [1.726, 9.728, 24.928], [8.697, 9.735, 21.243], [4.535, 6.23, 24.892], [5.912, 2.662, 21.06], [1.728, 6.226, 24.929], [0.648, 9.672, 20.587], [6.98, 6.242, 24.942], [1.73, 2.727, 24.928], [8.678, 6.165, 21.216], [4.585, 4.486, 22.927], [0.583, 7.979, 24.505], [4.581, 0.983, 22.929], [0.582, 4.479, 24.504], [2.134, 2.803, 19.718], [8.477, 7.987, 19.344], [4.538, 2.738, 24.884], [8.69, 1.001, 19.382], [7.361, 2.781, 19.613], [4.617, 8.045, 20.787], [3.406, 6.218, 21.285], [4.729, 0.96, 20.794], [5.906, 6.387, 20.929], [10.059, 4.479, 20.781], [9.828, 0.993, 22.917], [3.426, 2.759, 21.317], [9.832, 7.987, 22.922], [4.585, 7.978, 22.932], [9.785, 9.742, 24.875], [5.832, 4.488, 24.517], [8.418, 6.242, 23.41], [3.275, 7.825, 19.285], [7.303, 7.99, 23.124], [6.981, 2.74, 24.937], [6.978, 9.74, 24.934], [0.595, 7.438, 18.811], [4.806, 4.48, 20.831], [5.947, 9.684, 20.816], [2.054, 0.978, 23.113], [9.787, 6.237, 24.883], [8.683, 2.832, 21.205], [8.416, 2.743, 23.406], [3.171, 9.729, 23.411], [3.472, 9.75, 21.263], [10.037, 7.981, 20.722], [9.546, 6.29, 16.76], [9.83, 4.49, 22.921], [2.059, 7.977, 23.12], [7.303, 4.495, 23.126], [2.055, 4.478, 23.115], [0.724, 2.738, 21.179], [9.789, 2.738, 24.877], [5.834, 7.986, 24.519], [3.171, 2.73, 23.406], [5.634, 7.184, 17.154], [5.907, 8.049, 18.799], [5.872, 8.055, 15.685], [0.038, 7.781, 16.863], [9.939, 3.458, 16.277], [0.93, 4.446, 19.247], [6.707, 1.266, 15.407], [1.624, 7.352, 16.375], [5.632, 9.859, 14.036], [7.785, 9.46, 13.814], [3.329, 2.136, 15.922], [2.137, 9.841, 18.716], [9.923, 8.497, 15.152], [9.824, 1.329, 17.029], [3.403, 1.2, 19.309], [2.751, 7.438, 13.747], [6.173, 0.927, 17.012], [0.713, 6.278, 21.07], [2.669, 9.717, 12.267], [7.577, 2.68, 17.498], [4.745, 2.389, 17.041], [10.497, 9.523, 17.485], [7.032, 6.046, 17.44], [1.759, 5.54, 14.324], [4.917, 8.439, 12.563], [6.219, 4.468, 19.377]]}, "structure_after_r2SCAN": {"cell_angstrom": [10.5, 10.5, 30.0], "elements": "Si O O O O Si O Si O O O O O O O O Si O O O O Si Si O Si Si Si Si O O O O O O O O O Si O O O Si Si O O O Si O Si Si Si Si O O Si O O O O O O O Si Si O O Si Si O Si O O Hf O O O Hf O O Hf O Hf Hf Hf O O O Hf Hf Hf O O O O O O O O O O O Hf O Hf Hf O O O Hf Hf O Hf O Hf O O O O O Hf Hf O O O O O Hf O O O O Hf Hf O Hf O O O O O O O Hf Hf Mo O O Mo O O O O La O Mo La O La O O Mo O O O O O O La O O", "tags": "11111001100110100000000001110111011111111100100110011011011010110000000121211111112121121212121212212222112111111121222221222111221221112222122211111111111111111111111111", "positions_angstrom": [[9.73, 8.743, 11.267], [7.086, 4.587, 11.949], [9.673, 0.777, 14.337], [0.423, 8.074, 10.388], [4.108, 0.194, 10.231], [8.188, 0.898, 6.706], [1.486, 5.811, 5.058], [2.702, 0.334, 11.027], [0.699, 6.251, 12.063], [5.612, 6.841, 7.054], [10.018, 4.666, 8.317], [8.339, 3.25, 9.991], [9.235, 5.267, 13.32], [2.063, 1.444, 7.677], [8.752, 9.4, 10.21], [3.98, 1.221, 5.729], [5.26, 0.381, 6.3], [0.76, 6.857, 7.373], [5.217, 0.581, 7.9], [10.128, 4.132, 5.81], [8.543, 2.496, 7.033], [6.962, 6.324, 7.852], [1.515, 7.2, 5.967], [6.756, 0.891, 5.894], [4.861, 9.972, 9.008], [1.477, 6.899, 10.749], [9.752, 2.486, 10.346], [9.66, 1.956, 13.182], [9.312, 0.175, 5.732], [2.486, 1.832, 11.553], [9.059, 5.596, 10.625], [2.932, 7.436, 11.088], [3.102, 7.544, 6.18], [10.252, 9.633, 12.508], [2.465, 4.309, 12.572], [7.249, 10.55, 17.262], [6.242, 9.397, 9.619], [1.597, 3.1, 12.053], [1.571, 10.486, 9.922], [10.258, 1.633, 9.066], [6.78, 5.436, 9.281], [7.841, 4.373, 13.413], [1.259, 4.335, 5.771], [4.125, 8.691, 8.315], [1.601, 5.788, 9.607], [7.865, 5.227, 6.987], [2.407, 1.551, 6.047], [8.915, 7.608, 12.119], [9.569, 6.156, 12.032], [0.943, 5.465, 8.194], [9.067, 4.085, 7.066], [7.714, 9.184, 9.005], [8.368, 2.852, 13.511], [0.387, 9.993, 7.596], [9.255, 9.742, 13.819], [3.895, 6.869, 16.52], [1.448, 0.438, 5.351], [9.46, 1.511, 11.627], [7.152, 4.782, 14.794], [7.754, 7.709, 8.285], [0.495, 3.421, 10.852], [8.077, 10.421, 8.052], [7.716, 4.71, 10.417], [3.381, 8.258, 12.433], [0.643, 8.482, 5.414], [5.111, 9.277, 5.975], [0.287, 9.986, 5.973], [4.492, 8.036, 6.858], [2.027, 2.975, 5.313], [0.948, 0.635, 8.598], [1.867, 4.512, 7.274], [0.603, 2.673, 13.317], [7.994, 10.086, 23.188], [8.298, 4.865, 18.917], [4.113, 10.079, 24.675], [3.012, 4.831, 19.132], [9.742, 1.307, 20.598], [3.674, 1.602, 14.263], [0.364, 1.723, 18.826], [6.983, 6.514, 19.382], [5.766, 1.346, 18.917], [8.057, 4.716, 16.612], [0.159, 1.325, 24.285], [7.075, 10.119, 19.337], [6.879, 1.337, 22.905], [2.352, 3.766, 15.623], [1.809, 1.15, 16.462], [5.41, 1.332, 24.299], [1.72, 6.48, 19.436], [2.751, 6.57, 23.194], [4.613, 10.601, 16.424], [1.304, 10.072, 24.713], [8.275, 10.067, 21.047], [4.113, 6.574, 24.676], [5.49, 2.984, 20.859], [1.306, 6.57, 24.713], [0.223, 10.012, 20.404], [6.558, 6.586, 24.727], [1.308, 3.071, 24.712], [8.25, 6.492, 20.999], [4.163, 4.83, 22.711], [0.161, 8.323, 24.29], [4.159, 1.327, 22.713], [0.16, 4.823, 24.289], [1.732, 3.154, 19.494], [8.088, 8.312, 19.141], [4.116, 3.082, 24.668], [8.308, 1.328, 19.203], [6.947, 3.08, 19.426], [4.211, 8.383, 20.575], [2.989, 6.553, 21.079], [4.328, 1.288, 20.565], [5.49, 6.743, 20.685], [9.646, 4.823, 20.574], [9.406, 1.337, 22.702], [3.005, 3.117, 21.095], [9.41, 8.331, 22.706], [4.163, 8.322, 22.716], [9.363, 10.086, 24.66], [5.41, 4.832, 24.301], [7.996, 6.586, 23.194], [2.917, 8.117, 19.049], [6.881, 8.334, 22.908], [6.559, 3.084, 24.721], [6.556, 10.084, 24.718], [0.228, 7.797, 18.652], [4.39, 4.817, 20.612], [5.53, 9.997, 20.623], [1.632, 1.322, 22.897], [9.365, 6.581, 24.667], [8.267, 3.176, 21.006], [7.994, 3.087, 23.19], [2.749, 10.073, 23.196], [3.044, 10.088, 21.02], [9.624, 8.313, 20.526], [9.099, 6.612, 16.725], [9.408, 4.834, 22.705], [1.637, 8.321, 22.904], [6.881, 4.839, 22.91], [1.633, 4.822, 22.899], [0.318, 3.084, 20.96], [9.367, 3.082, 24.662], [5.412, 8.33, 24.303], [2.749, 3.074, 23.191], [5.385, 7.615, 16.844], [5.55, 8.431, 18.529], [5.919, 8.461, 15.438], [-0.31, 8.016, 16.681], [9.623, 3.732, 16.198], [0.519, 4.801, 19.051], [6.538, 1.531, 15.166], [1.23, 7.416, 16.218], [5.555, 10.189, 13.706], [7.723, 9.832, 13.445], [3.09, 2.188, 15.787], [1.749, 10.143, 18.558], [9.636, 8.644, 14.955], [9.457, 1.566, 16.854], [3.023, 1.569, 19.078], [2.751, 7.55, 13.716], [5.918, 1.246, 16.755], [0.295, 6.612, 20.886], [2.744, 9.797, 12.259], [7.222, 2.954, 17.319], [4.528, 2.655, 16.837], [10.189, 9.788, 17.222], [6.585, 6.313, 17.229], [1.808, 5.654, 14.288], [4.953, 8.468, 12.507], [5.828, 4.782, 19.202]]}, "run_times": ["melt and quench of 2 cells with the learned potential PET-MAD, 64 runs (170 atoms): 2,538 to 6,444 s each on 4 vCPUs (AMD EPYC, Intel Xeon).", "r²SCAN relaxation, 128 runs (170 atoms): 143 to 1,009 s each on 16 vCPUs (AMD EPYC, Intel Xeon).", "HSE06 single point, 4 runs (170 atoms): 505 to 1,265 s each on 16 vCPUs (AMD EPYC, Intel Xeon)."]}